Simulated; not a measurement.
{"formula": "LaCu9Sn4", "space_group": "I4/mcm", "property": "Mössbauer parameters", "of": {"nucleus": "119Sn"}, "method": {"name": "r²SCAN", "program": "dft", "known_error": "In our tests its isomer shifts missed 27 measured ones by 0.12 mm/s on average, and its splittings were typically a quarter off, and too large for tin(II)."}, "notes": ["The parameters are for atoms at rest. Velocities are for the γ ray of 23.87 keV. The splitting has the sign of eQVzz, for the excited level's tabulated quadrupole moment Q of −132 mb (Stone, IAEA, INDC(NDS)-0833, 2021).", "The isomer shift is against CaSnO₃ or SnO₂, from the density at the nucleus by a straight line that is fitted to the measured shifts of 27 sites. How well it ranks similar crystals hasn't been tested.", "Spin–orbit coupling is left out, which can move the gradients at and beside Sn. In our tests it moved some heavy elements' by next to nothing, and Bi's in Bi₂Se₃ by over half."], "caution": "The crystal's structure or ground state is in some doubt; see the notes after the results.", "values": {"sites": {"Sn": {"isomer_shift_mm_per_s": 1.57, "quadrupole_splitting_mm_per_s": -0.97, "Vzz_1e21_V_per_m2": 11.5, "asymmetry": 0.3, "Vzz_axis": "at 65° to its shortest bond (to Cu)"}}}, "structure": {"cell": {"a": 8.59, "c": 12.358}, "sites": [["La", "4a", 0, 0, 0.25], ["Cu", "4d", 0, 0.5, 0], ["Cu", "16k", 0.0545, 0.2008, 0], ["Cu", "16l", 0.1083, 0.6083, 0.3267], ["Sn", "16l", 0.1848, 0.6848, 0.1265]], "relaxed_in": "r²SCAN", "starting_structure": "a guess, made by putting other elements into another crystal's structure, and relaxing or resizing it with learned potentials"}, "ground_state": {"method": "r²SCAN", "program": "dft", "energy_above_hull_meV_per_atom": 0, "magnetic_order": "none"}, "notes_on_the_results": {"notes": ["By Löwdin's projections, Sn's valence shell holds 1.46 s and 3.33 p electrons, of which the p orbital along the axis of Vzz holds 0.97 electrons, and the two across it 1.18 each on average. These counts move charge from anions to cations, so they compare only between sites with like neighbours, and to about 0.03 electron. In our tests such counts followed large changes of a gradient, but not always those of about 10%. In a few test crystals an s electron was worth about +3.6 mm/s of shift, and a p electron −0.4.", "The remaining notes are on the crystal's structure and ground state.", "Learned potentials relaxed some other structures of this formula and put them higher, and DFT didn't calculate them, so one may still be lower."]}, "run_times": {"this_property": ["r²SCAN single point with electric field gradients, 2 runs (28 atoms): 10 s (5×5×5 k-mesh) and 39 s (6×6×6 k-mesh) on 16 vCPUs.", "r²SCAN single point (28 atoms, 200 k-points): 21 s on 16 vCPUs (AMD EPYC).", "Together these used 19 vCPU-minutes."]}}